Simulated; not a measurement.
{"material": "amorphous SiO₂/largely crystalline HfO₂ with an oxide layer of 75% Sm and 25% Ti", "family": "dipole layers between amorphous silica and largely crystalline hafnia", "design": {"dopant": "Ti", "codopant": "Sm", "share": 75}, "added_cations_1e14_per_cm2": {"Sm": 5.44, "Ti": 1.81}, "method": "Learned potentials made this structure. NEP89 quenched the two films, and PET-MAD relaxed them, and then, with every mass set to 25 u, melted the middle of the stack at 5000 K, held it at 3200 K for 4.5 ps, cooled it to 1400 K in 9 ps and then to 100 K, and relaxed it. r²SCAN in our DFT code at 500 eV (PAW, Γ point, dipole correction) then relaxed it for up to 12 steps, towards 0.12 eV/Å. Atoms tagged 0 stayed where the potentials put them, and those tagged 2 moved as one body. The undoped stacks' and crystalline oxides' values were calculated beforehand in our DFT code, with the same PAW files. A threshold shift is the vacuum step of a blank, which is the same stack with a layer of HfO₂, less this stack's. The learned potential is poor for open 4f shells, so it melted Y in place of Sm, and only the DFT relaxation tells the two apart. There Sm is trivalent, with its 4f electrons held in the core, so their levels are left out of the gap.", "check_against_measurements": "This method missed its check: for six elements, differences between mean shifts were 0.32 V off, where 0.25 was allowed and predicting no change gives 0.44. That supports a large change's direction, and not its size. The other quantities are unchecked. No measured shift was compared for Sm. Measured with Ti alone, in other stacks: about +0.25 V for 1 nm of its oxide (Maeng et al., Applied Physics Letters 96, 082905, 2010).", "limits": "There is no silicon channel, gate metal or fixed charge, and the layer was put at the interface by hand. The potentials have no explicit long-range electrostatics. PET-MAD's energies favour large dipoles more than r²SCAN's do, so it probably exaggerates differences between layers. The slab's free faces can set its gap. The melt's height is fixed by an assumed volume for each oxide, which the added thickness mostly repeats.", "note": "This is one small glass. Its step scatters from glass to glass by 0.6 to 1.2 V, depending on the layer, so only the mean of many is a prediction. A state's shares are as our DFT code divides it among the atoms, and another division would give other shares.", "caution": "Some of these results are doubtful; see the notes after them.", "zero_of_the_shifts": "The blank only adds HfO₂ to HfO₂, which should shift nothing, yet its vacuum step lies 0.26 ± 0.05 V from that of the stack with no layer, for an unknown cause. So the zero of these shifts is unsure by about that much, and those from the blank were mostly more negative than the measured ones.", "threshold_shift_of_all_cells_V": {"mean": -0.375, "standard_error": 0.073, "cells": 128, "mean_from_the_stack_with_no_layer": -0.11}, "r2SCAN": {"vacuum_step_hafnia_less_silica_eV": -1.337, "slab_gap_eV": 3.207, "highest_filled_state_shares": {"O": 0.95, "Si": 0.03, "Hf": 0.0, "Ti": 0.01, "Sm": 0.01}, "lowest_empty_state_shares": {"O": 0.2, "Si": 0.0, "Hf": 0.04, "Ti": 0.75, "Sm": 0.0}, "threshold_shift_V": 0.563, "largest_force_left_eV_per_angstrom": 0.087, "dopants": {"Sm": {"effective_coordination_number": 5.42, "oxygen_bond_angstrom": 2.337, "share_of_its_oxygens_on_Si": 0.47, "share_of_its_oxygens_on_Hf": 0.6}, "Ti": {"effective_coordination_number": 4.8, "oxygen_bond_angstrom": 1.891, "share_of_its_oxygens_on_Si": 0.2, "share_of_its_oxygens_on_Hf": 0.6}}, "Si_O_Si_bridges": 42, "oxygens_on_one_Si": 12, "O_O_bonds": 0}, "structure_from_the_learned_potentials": {"cell_angstrom": [10.5, 10.5, 29.0], "elements": "O O O O O O Si O O O O Si O Si O O O O O O Si Si O O O Si O O Si Si O O Si O O O Si Si O O O Si O Si O Si O O O O O Si Si Si O O Si Si O Si O Si O Si O O O Si O O O Si O O O Hf O O O Hf Hf Hf O O O Hf Hf O O O O O O O O O O O Hf O O Hf O Hf O Hf O O Hf Hf O O Hf O O Hf Hf Hf O O O O O Hf Hf Hf O O O O O O Hf O O O Hf Hf O O Hf Hf O O O Ti O O O O Sm Sm O Sm Sm O O O O Sm O O O Sm Ti", "tags": "100011010110110101000100011010111101001101001011100110001101101100100010121122221211212212122221111112212112212121122112222121111212211211122212111111111111111111111", "positions_angstrom": [[8.704, 0.301, 12.65], [0.661, 9.747, 8.214], [6.392, 0.08, 5.949], [7.056, 6.276, 7.838], [0.287, 3.916, 9.668], [6.787, 10.136, 10.904], [3.548, 4.322, 8.46], [6.205, 0.817, 13.243], [1.014, 5.761, 5.591], [1.834, 9.275, 10.61], [6.64, 7.567, 10.508], [2.032, 4.522, 5.89], [2.136, 4.738, 12.304], [6.204, 8.965, 9.895], [0.21, 8.219, 6.096], [6.671, 4.502, 9.833], [8.786, 9.761, 6.938], [3.33, 5.278, 9.726], [6.623, 9.384, 8.363], [3.448, 2.837, 9.108], [7.683, 5.137, 8.769], [2.508, 0.986, 15.721], [4.848, 4.446, 7.491], [6.923, 8.059, 6.013], [3.56, 4.6, 5.238], [10.449, 5.561, 9.419], [3.192, 7.111, 11.477], [0.083, 6.417, 8.002], [1.523, 10.372, 9.438], [8.781, 2.547, 7.963], [8.874, 2.114, 9.533], [4.233, 8.632, 15.085], [3.109, 9.237, 14.023], [3.911, 0.696, 16.502], [0.452, 0.403, 5.835], [3.787, 9.222, 12.532], [10.4, 6.648, 6.392], [6.131, 1.59, 6.516], [1.002, 6.236, 10.434], [6.859, 8.874, 13.312], [1.228, 3.154, 5.441], [10.302, 2.474, 10.254], [7.602, 1.926, 7.075], [0.953, 1.858, 6.402], [10.078, 2.53, 11.896], [5.069, 4.354, 5.884], [8.881, 5.733, 9.746], [4.54, 8.932, 10.101], [5.042, 5.183, 11.814], [2.431, 1.623, 7.011], [10.278, 2.245, 7.456], [3.273, 8.688, 11.063], [6.439, 4.532, 11.457], [3.51, 1.493, 8.203], [5.62, 2.829, 5.564], [5.017, 1.381, 7.67], [7.145, 10.219, 12.482], [6.465, 2.405, 13.304], [8.871, 6.285, 5.906], [2.436, 5.691, 11.043], [0.833, 1.227, 10.024], [7.275, 6.494, 6.247], [8.068, 2.607, 13.792], [9.298, 1.73, 13.113], [2.263, 4.556, 7.502], [8.531, 4.134, 7.831], [7.466, 5.395, 12.498], [10.399, 9.663, 6.768], [6.222, 5.468, 5.492], [3.064, 0.186, 9.013], [5.867, 4.28, 17.92], [7.186, 9.444, 6.828], [0.15, 4.193, 15.653], [4.153, 10.353, 23.75], [1.043, 7.006, 16.504], [9.36, 8.042, 19.572], [9.389, 2.706, 21.748], [7.649, 7.913, 23.704], [7.655, 10.355, 23.753], [5.9, 3.954, 23.332], [5.879, 2.969, 19.698], [7.652, 1.295, 22.227], [10.242, 9.388, 18.32], [9.528, 1.541, 17.855], [4.15, 2.66, 23.7], [7.45, 0.452, 17.921], [4.155, 6.54, 22.226], [9.402, 0.176, 21.939], [2.422, 4.764, 18.303], [4.149, 5.103, 23.758], [9.174, 6.78, 17.981], [2.395, 2.7, 21.747], [0.655, 5.1, 23.762], [9.397, 7.954, 21.747], [5.904, 0.177, 21.935], [7.61, 4.124, 19.888], [0.448, 4.009, 19.663], [2.319, 1.83, 18.247], [2.341, 3.209, 19.671], [7.755, 9.334, 19.464], [0.468, 1.4, 20.049], [5.904, 9.205, 23.325], [5.898, 2.703, 21.744], [4.26, 5.589, 18.296], [7.65, 5.104, 23.762], [9.325, 2.812, 19.572], [6.058, 6.592, 14.536], [0.645, 2.658, 23.703], [9.399, 3.954, 23.337], [6.016, 8.271, 19.506], [5.904, 5.424, 21.942], [4.124, 1.588, 20.166], [7.652, 6.543, 22.232], [4.202, 6.762, 20.069], [5.773, 9.649, 17.862], [2.406, 9.202, 23.325], [0.656, 6.537, 22.23], [4.041, 0.333, 18.565], [2.65, 2.572, 15.39], [2.411, 7.949, 21.74], [7.644, 2.661, 23.705], [4.159, 7.91, 23.698], [9.403, 5.428, 21.95], [2.602, 8.096, 19.653], [4.152, 1.291, 22.225], [8.936, 2.967, 15.972], [0.744, 7.176, 19.976], [5.641, 1.665, 18.191], [2.174, 9.874, 18.845], [0.66, 7.908, 23.697], [1.174, 0.298, 16.416], [2.403, 5.422, 21.94], [9.403, 9.206, 23.33], [6.075, 6.882, 17.968], [3.854, 5.428, 16.211], [0.653, 10.349, 23.756], [7.582, 5.476, 18.373], [2.927, 7.137, 15.916], [7.624, 1.532, 19.924], [2.4, 0.174, 21.936], [0.651, 1.29, 22.23], [2.401, 3.953, 23.332], [4.319, 9.312, 19.938], [5.904, 7.952, 21.74], [9.006, 4.014, 17.82], [7.658, 5.861, 14.363], [7.301, 1.859, 16.382], [2.637, 0.255, 14.254], [8.546, 7.308, 15.07], [6.534, 2.948, 11.796], [0.412, 5.245, 17.624], [6.523, 8.534, 15.562], [4.212, 4.117, 19.847], [5.564, 7.152, 12.336], [5.014, 2.852, 16.258], [10.292, 1.879, 14.377], [7.776, 4.596, 15.664], [8.149, 9.684, 16.488], [7.64, 6.787, 20.063], [1.35, 3.537, 13.98], [5.48, 3.146, 14.276], [3.335, 7.507, 17.827], [1.922, 8.185, 14.339], [10.058, 8.591, 16.14], [0.734, 0.539, 18.324]]}, "structure_after_r2SCAN": {"cell_angstrom": [10.5, 10.5, 29.0], "elements": "O O O O O O Si O O O O Si O Si O O O O O O Si Si O O O Si O O Si Si O O Si O O O Si Si O O O Si O Si O Si O O O O O Si Si Si O O Si Si O Si O Si O Si O O O Si O O O Si O O O Hf O O O Hf Hf Hf O O O Hf Hf O O O O O O O O O O O Hf O O Hf O Hf O Hf O O Hf Hf O O Hf O O Hf Hf Hf O O O O O Hf Hf Hf O O O O O O Hf O O O Hf Hf O O Hf Hf O O O Ti O O O O Sm Sm O Sm Sm O O O O Sm O O O Sm Ti", "tags": "100011010110110101000100011010111101001101001011100110001101101100100010121122221211212212122221111112212112212121122112222121111212211211122212111111111111111111111", "positions_angstrom": [[8.713, 0.287, 12.438], [0.661, 9.747, 8.214], [6.392, 0.08, 5.949], [7.056, 6.276, 7.838], [0.31, 3.922, 9.644], [6.655, 10.101, 10.876], [3.548, 4.322, 8.46], [6.266, 0.8, 13.213], [1.014, 5.761, 5.591], [1.811, 9.233, 10.554], [6.663, 7.533, 10.46], [2.032, 4.522, 5.89], [2.195, 4.705, 12.189], [6.171, 8.908, 9.85], [0.21, 8.219, 6.096], [6.635, 4.488, 9.768], [8.786, 9.761, 6.938], [3.355, 5.339, 9.674], [6.623, 9.384, 8.363], [3.448, 2.837, 9.108], [7.683, 5.137, 8.769], [2.703, 0.977, 15.636], [4.848, 4.446, 7.491], [6.923, 8.059, 6.013], [3.56, 4.6, 5.238], [10.445, 5.56, 9.408], [3.159, 7.116, 11.487], [0.083, 6.417, 8.002], [1.525, 10.364, 9.422], [8.781, 2.547, 7.963], [8.889, 2.118, 9.534], [4.358, 8.576, 14.784], [3.196, 9.322, 13.863], [4.113, 0.586, 16.338], [0.452, 0.403, 5.835], [3.816, 9.302, 12.356], [10.4, 6.648, 6.392], [6.131, 1.59, 6.516], [0.998, 6.245, 10.41], [6.985, 8.852, 13.261], [1.228, 3.154, 5.441], [10.334, 2.476, 10.214], [7.602, 1.926, 7.075], [0.953, 1.858, 6.402], [10.181, 2.505, 11.868], [5.069, 4.354, 5.884], [8.88, 5.715, 9.751], [4.504, 8.798, 9.947], [5.048, 5.115, 11.781], [2.431, 1.623, 7.011], [10.278, 2.245, 7.456], [3.267, 8.657, 10.96], [6.443, 4.48, 11.394], [3.51, 1.493, 8.203], [5.62, 2.829, 5.564], [5.017, 1.381, 7.67], [7.153, 10.187, 12.409], [6.539, 2.386, 13.169], [8.871, 6.285, 5.906], [2.444, 5.711, 10.98], [0.861, 1.232, 9.99], [7.275, 6.494, 6.247], [8.145, 2.602, 13.641], [9.335, 1.655, 13.01], [2.263, 4.556, 7.502], [8.531, 4.134, 7.831], [7.522, 5.302, 12.389], [10.399, 9.663, 6.768], [6.222, 5.468, 5.492], [3.064, 0.186, 9.013], [6.075, 4.285, 17.786], [7.186, 9.444, 6.828], [0.235, 4.091, 15.359], [4.381, 10.32, 23.56], [1.256, 6.952, 16.269], [9.596, 7.979, 19.36], [9.617, 2.674, 21.558], [7.877, 7.88, 23.514], [7.883, 10.323, 23.562], [6.128, 3.921, 23.142], [6.112, 2.958, 19.526], [7.88, 1.263, 22.037], [10.487, 9.334, 18.144], [9.728, 1.478, 17.683], [4.378, 2.627, 23.509], [7.68, 0.428, 17.761], [4.383, 6.507, 22.036], [9.63, 0.143, 21.748], [2.704, 4.665, 18.105], [4.377, 5.07, 23.568], [9.398, 6.701, 17.814], [2.623, 2.667, 21.557], [0.883, 5.067, 23.572], [9.625, 7.921, 21.557], [6.132, 0.144, 21.745], [7.85, 4.091, 19.717], [0.699, 3.928, 19.48], [2.558, 1.778, 18.061], [2.605, 3.15, 19.49], [7.995, 9.283, 19.268], [0.687, 1.328, 19.869], [6.132, 9.172, 23.134], [6.126, 2.671, 21.554], [4.476, 5.576, 18.13], [7.878, 5.072, 23.572], [9.553, 2.769, 19.399], [6.215, 6.491, 14.494], [0.873, 2.625, 23.513], [9.627, 3.922, 23.147], [6.254, 8.239, 19.337], [6.132, 5.392, 21.752], [4.324, 1.578, 19.988], [7.88, 6.51, 22.042], [4.427, 6.748, 19.87], [5.996, 9.621, 17.702], [2.634, 9.169, 23.135], [0.884, 6.504, 22.04], [4.267, 0.298, 18.404], [2.8, 2.574, 15.378], [2.639, 7.916, 21.55], [7.872, 2.629, 23.515], [4.387, 7.878, 23.508], [9.631, 5.395, 21.76], [2.82, 8.079, 19.476], [4.38, 1.258, 22.035], [9.059, 2.883, 15.814], [0.979, 7.136, 19.789], [5.856, 1.638, 18.045], [2.402, 9.839, 18.677], [0.888, 7.875, 23.507], [1.377, 0.251, 16.265], [2.632, 5.389, 21.75], [9.631, 9.174, 23.14], [6.318, 6.889, 17.751], [4.051, 5.426, 16.029], [0.881, 10.316, 23.566], [7.809, 5.431, 18.178], [3.12, 7.123, 15.729], [7.853, 1.497, 19.756], [2.628, 0.141, 21.746], [0.879, 1.257, 22.039], [2.629, 3.921, 23.142], [4.547, 9.282, 19.766], [6.133, 7.92, 21.55], [9.198, 3.925, 17.651], [7.812, 5.786, 14.241], [7.458, 1.781, 16.198], [2.823, 0.374, 14.101], [8.747, 7.224, 14.872], [6.572, 2.875, 11.645], [0.644, 5.139, 17.37], [6.683, 8.458, 15.582], [4.454, 4.113, 19.704], [5.555, 7.151, 12.352], [5.113, 2.902, 16.11], [10.293, 1.642, 14.3], [7.912, 4.561, 15.59], [8.397, 9.679, 16.343], [7.845, 6.748, 19.875], [1.481, 3.307, 13.736], [5.583, 3.223, 14.08], [3.536, 7.495, 17.624], [1.947, 8.378, 14.264], [10.362, 8.651, 15.764], [0.931, 0.471, 18.168]]}, "notes_on_the_results": {"known_limit": "Where our DFT code holds a lanthanide's 4f shell in the core, it uses pslibrary's PAW files with an added f projector. That projector was set by agreement with VASP, so a repeat in VASP isn't wholly independent. "}, "run_times": ["melt and quench of 2 cells with the learned potential PET-MAD, 64 runs (165 atoms): 2,816 to 5,030 s each on 4 vCPUs (AMD EPYC, Intel Xeon).", "r²SCAN relaxation in our DFT code, 128 runs (165 atoms): 167 to 1,316 s each on 16 vCPUs (AMD EPYC, Intel Xeon).", "HSE06 single point in our DFT code, 4 runs (165 atoms): 504 to 948 s each on 16 vCPUs (AMD EPYC, Intel Xeon)."]}